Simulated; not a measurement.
{"formula": "AgZn", "space_group": "Pm-3m", "property": "Raman spectrum", "method": {"name": "harmonic modes at Γ, from force constants by perturbation theory in r²SCAN", "program": "The DFT code, with our own scripts for the modes and their symmetries", "known_error": "In our tests on 8 metals, half of 23 measured Raman lines were met within 2.1%, but three were 13 to 15% off."}, "notes": ["The k-points can move a metal's low modes far: in our tests a denser mesh raised one by half in one metal, and made a large imaginary one real in another.", "The remaining notes are on the crystal's structure and ground state.", "A real form can lie above another if it is made at high pressure or temperature. DFT can also misrank two forms, as r²SCAN puts rutile above anatase, and hcp Co above bcc."], "structure": {"cell": {"a": 3.141}, "sites": [["Ag", "1a", 0, 0, 0], ["Zn", "1b", 0.5, 0.5, 0.5]], "relaxed_in": "r²SCAN", "starting_structure": "a measured one from the Crystallography Open Database"}, "values": {"lines_allowed_by_symmetry": 0, "strongest_line_cm-1": null, "strongest_line_percent_of_area": null, "strongest_line_efficiency_1e-9_per_cm_per_sr": 0, "total_efficiency_1e-9_per_cm_per_sr": 0, "lines": [], "optical_modes_by_where_symmetry_allows_them": {"infrared": "T1u"}}, "ground_state": {"method": "r²SCAN", "program": "dft", "energy_above_hull_meV_per_atom": 17, "magnetic_order": "none"}, "notes_on_the_results": {"notes": ["There is no first-order Raman line. Weaker scattering by pairs of phonons isn't calculated.", "A separate calculation of its harmonic spectrum, by frozen waves, found no imaginary mode at its own wavevectors.", "The remaining notes are on the crystal's structure and ground state.", "Another structure of this formula, one from the Materials Project in space group Pm, lies 8 meV per atom below the crystal."]}, "run_times": {"this_property": ["r²SCAN DFPT Γ-point phonons with their ground state (2 atoms, 6,912 k-points): 35 s on 16 vCPUs (AMD EPYC)."]}}